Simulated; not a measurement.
{"formula": "Ca2PtPuO6", "space_group": "C2/m", "property": "refractive index and optical absorption", "method": {"name": "r²SCAN by independent particles, moved to HSE06's gap, without excitons, local fields, phonons or spin–orbit coupling", "program": "dft", "known_error": "We have no test on magnets, and in our tests on 54 other crystals with direct gaps over 1.2 eV, it missed the refractive index measured below the gap by 3% on average."}, "notes": ["Spin–orbit coupling, which is left out, splits a partly filled f shell, and may change the gap and this spectrum markedly.", "The onsets share the error of HSE06's gap. We have no test on such magnets, and in our tests on four magnetic dioxides of actinides HSE06 missed the measured gap by 0.3 eV on average.", "The remaining notes are on the crystal's structure and ground state.", "A partly filled 5f shell has several states in r²SCAN, and a calculation can end in one that is up to 0.1 eV per atom above the lowest, with another gap and another ranking of the magnetic orders.", "r²SCAN puts the filled 5f levels of plutonium too high and the empty ones too low, so the real gap may be much wider than r²SCAN's, as it was by 1.5 to 2 eV in our tests of three dioxides.", "With spin–orbit coupling a gap in r²SCAN is usually too narrow, so it needn't be nearer the real one than the gap without.", "r²SCAN can choose the wrong magnetic order, or give one to a crystal that really has none."], "caution": "Some of these results are doubtful; see the notes after them.", "structure": {"cell": {"a": 10.929, "b": 5.576, "c": 5.076, "beta": 114.41}, "sites": [["Ca", "4i", 0.2385, 0, 0.695], ["Pt", "2a", 0, 0, 0], ["Pu", "2d", 0, 0.5, 0.5], ["O", "4i", 0.328, 0, 0.1869], ["O", "8j", 0.0907, 0.2399, 0.3142]], "relaxed_in": "r²SCAN", "starting_structure": "a calculated one from the Alexandria database"}, "values": {"refractive_index_at_long_wavelengths": 2.52, "electronic_permittivity": 6.35, "refractive_index_at_589_nm": 2.92, "refractive_index_at_589_nm_by_polarisation": {"nearly perpendicular to the bc plane": 2.42, "at 6° from c": 2.89, "along b": 3.42}, "birefringence_at_long_wavelengths": 0.422, "birefringence_at_589_nm": 0.996, "abbe_number": null, "onset_of_direct_absorption_at_1_per_μm_eV": 1.71, "onset_above_band_gap_eV": 0.12, "onset_of_direct_absorption_at_10_per_μm_eV": 1.76, "direct_absorption_at_589_nm_per_μm": 16, "efficiency_of_an_ideal_solar_cell_0.5_μm_thick_by_direct_absorption_percent": 26.4}, "ground_state": {"method": "r²SCAN", "program": "dft", "energy_above_hull_meV_per_atom": 69, "magnetic_order": "antiferromagnetic", "kind_of_order_is_decided_in_this_method": false}, "notes_on_the_results": {"notes": ["Every transition is moved up by 0.93 eV, which makes the least direct gap 1.71 eV, as in HSE06. The band gap in HSE06 is 1.59 eV, and without phonons nothing is absorbed between the two.", "The transition across r²SCAN's least direct gap is weak: its Kane energy 2|p|²/m is 0.08 eV, as a mean over polarisations. No transition at that point up to 3.0 eV higher has a mean Kane energy of 1 eV. But absorption is strong just above that gap, so the transition across the least direct gap doesn't describe the edge.", "Some polarisation reaches 1 per μm at 1.71 eV, and at 2.05 eV all of them do, a spread of 0.34 eV. The first polarisation lies along b and the last nearly perpendicular to the bc plane, 90° apart.", "Up to 9 eV, the mean ε₂, smoothed by 0.1 eV, has 6 peaks, of which the lowest in energy and the most prominent are 6.7 at 2.3 eV, 4.9 at 3.0 eV, 3.0 at 3.9 eV and 6.2 at 7.2 eV.", "Light of 589 nm lies above the direct gap, so the index there is the real part of a complex one, which we haven't tested and which can change fast with the wavelength. The mean index doesn't rise from 656 nm to 486, where it is 2.83 and 1.94, so it has no Abbe number.", "Sunlight (AM1.5G) offers 25.7 mA/cm² above the band gap of 1.59 eV, of which a film 500 nm thick on a mirror, with no reflection at its front, absorbs 22.2 by direct transitions. With only the radiative loss of a perfect absorber with that gap, a film's efficiency would be 26.4%. That is as uncertain as the absorption near the edge.", "The shift exceeds the gap that it corrects, so the strength of the absorption near the edge is uncertain. Where that absorption is strong, the index is uncertain too, even at long wavelengths. In a magnet one shift for all transitions is crude, and those within an ion's own shell, which colour many such crystals, are missing. With Pu, spin–orbit coupling could lower the edge by anything from almost nothing to about 1.2 eV, and no value from this spectrum is corrected for that. If p, d or f levels of Pt and Pu form a band edge, spin–orbit coupling mixes them, which can brighten a weak or forbidden transition, though not one that parity forbids, and can shrink the spread between polarisations. r²SCAN misplaces the f levels of Pu, so the transitions from or to them are unreliable.", "The remaining notes are on the crystal's structure and ground state.", "The ground state's moments on plutonium are the spins alone, without the orbital moments that spin–orbit coupling brings. The real moments on plutonium, and their order, may be quite different, or they may vanish.", "The magnetic order is undecided, since the lowest states are too close to rank with confidence.", "The gap depends on the order: in r²SCAN and on the same k-points, another state, with a net moment of 2.0 μB per formula unit, has a gap that is 0.29 eV narrower."]}, "run_times": {"this_property": ["HSE06 single point with band energies, 2 runs (20 atoms, 24 k-points, bands at 5 k-points, spin-polarised): 6.0 to 11 min each on 16 vCPUs (Intel Xeon).", "PBEsol+U single point, 2 runs (20 atoms, 15 k-points, spin-polarised): 19 to 51 s each on 4 vCPUs (Intel Xeon).", "PBEsol+U search for the lowest filling of the orbitals (20 atoms, 15 k-points, spin-polarised, light settings): 3.0 min on 4 vCPUs (Intel Xeon).", "r²SCAN single point with independent-particle optics, 2 runs (20 atoms, 147 k-points, spin-polarised): 37 s (1 k-point for the optics, 80 empty bands) and 17 min (115 empty bands, k·p interpolation between the k-points) on 16 vCPUs.", "Together these used 9.3 vCPU-hours."]}}